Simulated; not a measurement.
{"formula": "Li4Cu3FeO8", "space_group": "R-3m", "property": "relaxed structure and formation energy", "method": {"name": "r²SCAN+U (U = 2.5 eV on Fe)", "program": "dft", "known_error": "On oxides and halides with a U in our tests, it missed measured formation enthalpies by 0.03 eV per atom and volumes by 1% on average. Its competing phases and elements may have used any of our builds. Put on one zero, their energies agreed within 0.13 meV per atom in nine of ten, but about one magnetic run in fifty ended in another state."}, "notes": ["A learned potential took the relaxation's first steps, and DFT finished it. No distortion of lower symmetry was looked for, except any that an order of spins or orbitals brings, so the crystal may be unstable against one.", "The hull is built from a list of measured and predicted phases of these elements, in the same method. Most of those were relaxed by a learned potential and then loosely by DFT, which in a few left the potential's cell as it was.", "The energies of the metals with a U, and of O₂, F₂ and Cl₂, each have a shift that is fitted to measured formation enthalpies.", "A label such as Li1 counts that element's sites, in the structure's order.", "The formation energy is relative to bcc Li, fcc Cu, Fe's fitted energy and O₂'s fitted energy.", "Our list of phases has no other structure of this formula, so none was compared.", "The relaxed crystal is itself among the listed phases, one from the Materials Project.", "r²SCAN+U can choose the wrong magnetic order, or give one to a crystal that really has none."], "caution": "Some of these results are doubtful; see the notes after them.", "structure": {"cell": {"a": 5.802, "c": 14.34}, "sites": [["Li", "3a", 0, 0, 0], ["Li", "9e", 0.5, 0, 0], ["Cu", "9d", 0.5, 0, 0.5], ["Fe", "3b", 0, 0, 0.5], ["O", "6c", 0, 0, 0.242], ["O", "18h", 0.1682, 0.8318, 0.5772]], "relaxed_in": "r²SCAN+U (U = 2.5 eV on Fe)", "before_relaxation": {"source": "a calculated one from the Materials Project", "space_group": "R-3m", "cell": {"a": 5.876, "c": 14.49}, "sites": [["Li", "3a", 0, 0, 0], ["Li", "9e", 0.5, 0, 0], ["Cu", "9d", 0.5, 0, 0.5], ["Fe", "3b", 0, 0, 0.5], ["O", "6c", 0, 0, 0.2425], ["O", "18h", 0.1666, 0.8334, 0.5775]]}}, "values": {"formation_energy_eV_per_atom": -1.476, "energy_above_hull_meV_per_atom": 27, "band_gap_eV": 0.78, "density_g_per_cm3": 4.79, "volume_Å3_per_atom": 8.71, "magnetic_order": "antiferromagnetic", "kind_of_order_is_decided_in_this_method": true, "net_moment_μB_per_formula_unit": 0.0, "dimensions_of_bonding": 3, "is_polar": false, "nearest_neighbours_Å": {"Cu–O": 1.99, "Fe–O": 2.02, "Li–O": 2.1}, "neighbours": {"Li1": "6 O at 2.10 Å [LiO₆ octahedron, angles 87 to 93°]", "Li2": "6 O (4 at 2.12 and 2 at 2.13 Å) [LiO₆ octahedron, angles 86 to 94°]", "Cu": "6 O (2 at 1.99 and 4 at 2.00 Å) [CuO₆ octahedron, angles 87 to 93°]", "Fe": "6 O at 2.02 Å [FeO₆ octahedron]", "O1": "3 Cu at 1.99 Å and 3 Li at 2.13 Å", "O2": "2 Cu at 2.00 Å, 1 Fe at 2.02 Å and 3 Li (1 at 2.10 and 2 at 2.12 Å)"}, "shortest_distances_of_other_pairs_Å": {"Li–Li": 2.9, "Cu–Cu": 2.9, "Cu–Fe": 2.9, "Li–Cu": 2.92, "Li–Fe": 2.92}, "lowest_mixture_of_other_formulas": [{"formula": "LiCuO2", "space_group": "P2_1/c", "share_of_atoms": 0.75, "formation_energy_eV_per_atom": -1.354, "structure_is_from": "OQMD"}, {"formula": "LiFeO2", "space_group": "I4_1/amd", "share_of_atoms": 0.25, "formation_energy_eV_per_atom": -1.949, "structure_is_from": "the Materials Project"}], "energy_above_that_mixture_meV_per_atom": 27}, "notes_on_the_results": {"notes": ["Through its 6 O, Li1 shares edges with 6 Li and 6 Cu, and corners with 6 Fe. Through its 6 O, Li2 shares edges with 6 Li, 4 Cu and 2 Fe, and corners with 6 Cu. Through its 6 O, Cu shares edges with 6 Li, 4 Cu and 2 Fe, and corners with 6 Li. Through its 6 O, Fe shares edges with 6 Li and 6 Cu, and corners with 6 Li.", "Occupations of the d shells' natural orbitals, out of 1 for each spin, with U = 2.5 eV on Fe: Fe, majority 1.00 × 3, 0.99 × 2 and minority 0.28 × 2, 0.09 × 2, 0.08.", "Whether the band gap is direct is left open, since the calculated cell, of 32 atoms, is nearly 8 copies of a smaller one, whose bands it folds together.", "The crystal has moments on Cu, which has no U, and in our tests on such compounds the gap in r²SCAN+U was typically a third of HSE06's."]}, "run_times": {"relaxation_and_ground_state": ["The learned potential PET-OMat, first guess at the structure, which DFT may not use (16 atoms): 7 s on 4 vCPUs (Intel Xeon).", "r²SCAN+U single point, 9 runs: from 9 s (16 atoms, 108 k-points, light settings) to 23 s (32 atoms, 49 k-points, spin-polarised, light settings) on 4 vCPUs (Intel Xeon), summing to 2.6 min.", "r²SCAN+U single point, 7 runs (spin-polarised): from 8 s (32 atoms, 196 k-points) to 27 s (32 atoms, 64 k-points, light settings) on 16 vCPUs, summing to 1.7 min.", "r²SCAN+U search for the lowest filling of the orbitals, 2 runs (16 atoms, 16 k-points, spin-polarised, light settings): 16 to 82 s each on 4 vCPUs (Intel Xeon).", "r²SCAN+U relaxation, 2 runs (16 atoms, 5×5×5 k-mesh, spin-polarised, 7 steps): 15 to 20 s each on 16 vCPUs (Intel Xeon).", "r²SCAN+U single point (16 atoms, 4×4×4 k-mesh, spin-polarised): 51 s on 4 vCPUs (Intel Xeon).", "r²SCAN+U single point with band energies, 2 runs (32 atoms, 196 k-points, spin-polarised): 26 s (bands at 69 k-points) and 35 s (bands at 27 k-points) on 16 vCPUs.", "Together these used 73 vCPU-minutes."]}}